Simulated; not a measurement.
{"material": "amorphous SiO₂/largely crystalline HfO₂ with an oxide layer of 75% Yb and 25% Ti", "family": "dipole layers between amorphous silica and largely crystalline hafnia", "design": {"dopant": "Ti", "codopant": "Yb", "share": 75}, "added_cations_1e14_per_cm2": {"Ti": 1.81, "Yb": 5.44}, "method": "Learned potentials made this structure. NEP89 quenched the two films, and PET-MAD relaxed them, and then, with every mass set to 25 u, melted the middle of the stack at 5000 K, held it at 3200 K for 4.5 ps, cooled it to 1400 K in 9 ps and then to 100 K, and relaxed it. r²SCAN in VASP at 420 eV (PAW, Γ point, dipole correction) then relaxed it for up to 12 steps, towards 0.12 eV/Å. Atoms tagged 0 stayed where the potentials put them, and those tagged 2 moved as one body. A threshold shift is the vacuum step of a blank, which is the same stack with a layer of HfO₂, less this stack's. The learned potential is poor for open 4f shells, so it melted Lu in place of Yb, and only the DFT relaxation tells the two apart. There Yb is trivalent, with its 4f electrons held in the core, so their levels are left out of the gap. Our DFT code has no PAW file of Eu, Gd or Yb with 4f in the core, so VASP calculated these cells. The undoped ones are our DFT code's.", "check_against_measurements": "This method missed its check: for six elements, differences between mean shifts were 0.32 V off, where 0.25 was allowed and predicting no change gives 0.44. That supports a large change's direction, and not its size. The other quantities are unchecked. Measured with Ti alone, in other stacks: about +0.25 V for 1 nm of its oxide (Maeng et al., Applied Physics Letters 96, 082905, 2010). No measured shift was compared for Yb.", "limits": "There is no silicon channel, gate metal or fixed charge, and the layer was put at the interface by hand. The potentials have no explicit long-range electrostatics. PET-MAD's energies favour large dipoles more than r²SCAN's do, so it probably exaggerates differences between layers. The slab's free faces can set its gap. The melt's height is fixed by an assumed volume for each oxide, which the added thickness mostly repeats.", "note": "This is one small glass. Its step scatters from glass to glass by 0.6 to 1.2 V, depending on the layer, so only the mean of many is a prediction. A state's shares are of its weight inside VASP's PAW spheres, and another division would give other shares.", "zero_of_the_shifts": "The blank only adds HfO₂ to HfO₂, which should shift nothing, yet its vacuum step lies 0.26 ± 0.05 V from that of the stack with no layer, for an unknown cause. So the zero of these shifts is unsure by about that much, and those from the blank were mostly more negative than the measured ones. This layer's mean shift is negative from the blank and positive from the stack with no layer, so the calculation doesn't show which way it moves a threshold.", "threshold_shift_of_all_cells_V": {"mean": -0.137, "standard_error": 0.068, "cells": 126, "mean_from_the_stack_with_no_layer": 0.123}, "r2SCAN": {"vacuum_step_hafnia_less_silica_eV": -2.571, "slab_gap_eV": 2.192, "highest_filled_state_shares": {"Si": 0.01, "O": 0.93, "Hf": 0.0, "Yb": 0.06, "Ti": 0.0}, "lowest_empty_state_shares": {"Si": 0.0, "O": 0.09, "Hf": 0.03, "Yb": 0.02, "Ti": 0.85}, "threshold_shift_V": 0.787, "largest_force_left_eV_per_angstrom": 0.088, "dopants": {"Ti": {"effective_coordination_number": 4.28, "oxygen_bond_angstrom": 1.884, "share_of_its_oxygens_on_Si": 0.67, "share_of_its_oxygens_on_Hf": 0.22}, "Yb": {"effective_coordination_number": 5.03, "oxygen_bond_angstrom": 2.196, "share_of_its_oxygens_on_Si": 0.69, "share_of_its_oxygens_on_Hf": 0.31}}, "Si_O_Si_bridges": 37, "oxygens_on_one_Si": 22, "O_O_bonds": 0}, "structure_from_the_learned_potentials": {"cell_angstrom": [10.5, 10.5, 29.0], "elements": "Si Si Si O O Si O Si O O O O O Si O Si O Si O O O Si O O Si O O O O O Si Si Si O Si Si O Si O O O O Si O Si O O O O O Si Si O O O Si Si O O O Si O O Si O O O O O O O O O O Hf O Hf Hf Hf O O Hf O O O O O O Hf Hf O Hf Hf O O Hf Hf O O Hf Hf Hf O O O Hf O Hf O Hf Hf O O O O O Hf O O Hf O O O O O O O O O O Hf O O O O O Hf O O Hf O O O Hf O Yb Ti Yb Yb O O O O O O O Ti Yb Yb O Yb O O O O", "tags": "011111111000010101011101111100100011001111100111110000000001000010010111211122221121122112212122121221212111221211121122111121211211222121222221111111111111111111111", "positions_angstrom": [[6.223, 4.49, 6.458], [6.04, 4.244, 9.529], [8.467, 2.687, 10.688], [4.53, 5.265, 12.366], [9.703, 0.988, 17.98], [10.051, 6.202, 10.383], [0.455, 5.341, 9.296], [4.042, 0.732, 15.25], [10.26, 5.187, 11.694], [4.187, 0.811, 5.808], [7.568, 8.087, 5.91], [6.368, 3.982, 7.986], [7.666, 4.291, 5.71], [1.469, 8.632, 10.288], [9.73, 7.758, 7.391], [3.854, 4.086, 11.471], [4.166, 2.169, 8.002], [5.508, 0.066, 11.446], [9.373, 4.705, 7.645], [8.407, 9.796, 16.086], [1.16, 2.816, 12.756], [1.081, 4.356, 12.184], [4.89, 8.663, 6.263], [3.779, 10.107, 16.425], [8.89, 8.95, 14.732], [5.88, 5.808, 9.605], [6.294, 7.619, 11.165], [6.634, 9.901, 10.538], [3.679, 10.112, 8.101], [10.27, 10.38, 7.118], [7.405, 0.028, 9.281], [9.988, 9.17, 8.132], [6.169, 7.696, 6.718], [6.127, 0.39, 8.283], [6.876, 7.068, 9.79], [2.482, 6.225, 14.493], [9.416, 6.224, 5.361], [9.2, 7.764, 5.856], [9.821, 3.154, 9.945], [3.487, 5.103, 15.134], [2.747, 3.313, 18.133], [8.475, 6.526, 9.952], [8.546, 3.096, 13.839], [8.571, 9.499, 8.809], [10.389, 3.931, 8.657], [2.853, 7.833, 10.401], [8.125, 1.338, 9.876], [7.232, 3.696, 10.467], [0.231, 7.618, 10.743], [8.764, 2.61, 12.275], [9.216, 4.729, 6.015], [3.746, 9.859, 6.481], [6.428, 7.874, 8.342], [5.076, 3.48, 5.853], [2.205, 9.547, 5.941], [0.645, 10.102, 5.785], [0.906, 2.618, 6.116], [0.977, 9.071, 8.752], [0.717, 1.18, 5.313], [4.637, 3.689, 10.118], [3.995, 2.358, 6.382], [5.842, 6.102, 6.42], [2.51, 2.918, 5.99], [4.596, 0.791, 8.764], [3.9, 2.817, 12.524], [0.59, 2.769, 7.736], [10.373, 3.712, 5.439], [1.506, 9.975, 11.216], [10.183, 8.895, 5.09], [9.065, 7.389, 14.915], [4.469, 0.906, 10.387], [2.305, 4.427, 11.092], [9.648, 4.589, 22.088], [4.478, 0.666, 20.225], [9.794, 5.709, 15.756], [9.308, 8.956, 19.011], [0.899, 0.454, 22.381], [6.148, 8.362, 23.478], [2.644, 3.115, 23.48], [6.148, 9.836, 22.089], [0.812, 1.682, 15.605], [9.545, 2.249, 19.774], [6.148, 1.863, 21.895], [0.722, 0.75, 20.294], [5.984, 0.883, 18.127], [4.396, 1.819, 23.853], [0.898, 1.824, 23.853], [6.064, 3.492, 18.14], [2.63, 2.022, 19.778], [9.648, 3.117, 23.48], [2.649, 9.839, 22.094], [7.679, 4.72, 18.36], [6.145, 3.114, 23.48], [2.718, 5.863, 18.251], [0.898, 7.072, 23.854], [9.651, 8.366, 23.482], [6.152, 2.1, 19.772], [2.648, 1.866, 21.895], [7.786, 9.473, 13.642], [4.398, 0.452, 22.38], [4.396, 5.7, 22.373], [9.822, 7.175, 19.654], [6.151, 7.112, 21.891], [4.393, 5.892, 20.271], [7.894, 1.819, 23.851], [0.642, 10.033, 18.689], [4.374, 3.211, 20.083], [4.482, 10.084, 18.406], [7.899, 7.069, 23.847], [0.897, 5.705, 22.377], [5.958, 7.274, 19.697], [0.894, 4.266, 23.907], [1.6, 5.2, 13.521], [0.936, 3.168, 19.906], [1.336, 6.935, 15.424], [4.396, 4.26, 23.901], [0.984, 4.566, 18.354], [0.89, 5.855, 20.228], [9.654, 1.868, 21.896], [2.649, 8.364, 23.48], [4.093, 8.381, 19.502], [8.089, 5.139, 16.516], [10.146, 6.281, 17.916], [7.779, 3.338, 20.044], [7.896, 4.261, 23.902], [7.914, 6.288, 19.938], [9.65, 9.838, 22.093], [0.84, 4.453, 16.368], [3.156, 7.521, 13.792], [6.147, 4.586, 22.088], [2.636, 7.062, 19.822], [7.895, 0.788, 20.134], [4.399, 7.067, 23.847], [2.647, 7.116, 21.893], [9.658, 7.118, 21.894], [4.428, 9.696, 12.214], [7.897, 5.701, 22.376], [6.289, 8.824, 18.544], [2.645, 4.588, 22.092], [7.898, 0.45, 22.38], [4.4, 9.509, 23.905], [7.896, 9.51, 23.906], [0.9, 9.514, 23.91], [4.348, 4.545, 18.587], [6.985, 3.413, 14.065], [2.607, 0.936, 12.125], [7.125, 0.629, 13.984], [1.857, 9.028, 15.02], [7.814, 10.196, 18.131], [1.15, 8.354, 19.632], [9.548, 3.769, 18.403], [3.831, 2.352, 15.346], [2.911, 0.272, 14.131], [8.676, 1.616, 14.669], [6.318, 1.08, 12.427], [2.557, 0.384, 18.579], [10.086, 0.578, 15.949], [4.309, 7.512, 11.824], [1.85, 3.327, 14.901], [5.649, 0.546, 14.979], [4.985, 3.864, 14.107], [5.9, 5.984, 18.235], [0.782, 9.756, 16.735], [9.591, 4.198, 14.353], [10.332, 9.722, 14.438]]}, "structure_after_r2SCAN": {"cell_angstrom": [10.5, 10.5, 29.0], "elements": "Si Si Si O O Si O Si O O O O O Si O Si O Si O O O Si O O Si O O O O O Si Si Si O Si Si O Si O O O O Si O Si O O O O O Si Si O O O Si Si O O O Si O O Si O O O O O O O O O O Hf O Hf Hf Hf O O Hf O O O O O O Hf Hf O Hf Hf O O Hf Hf O O Hf Hf Hf O O O Hf O Hf O Hf Hf O O O O O Hf O O Hf O O O O O O O O O O Hf O O O O O Hf O O Hf O O O Hf O Yb Ti Yb Yb O O O O O O O Ti Yb Yb O Yb O O O O", "tags": "011111111000010101011101111100100011001111100111110000000001000010010111211122221121122112212122121221212111221211121122111121211211222121222221111111111111111111111", "positions_angstrom": [[6.223, 4.49, 6.458], [5.994, 4.242, 9.52], [8.418, 2.676, 10.646], [4.433, 5.218, 12.435], [9.278, 0.889, 17.862], [9.982, 6.19, 10.377], [0.428, 5.343, 9.31], [3.785, 0.662, 15.197], [10.182, 5.174, 11.688], [4.187, 0.811, 5.808], [7.568, 8.087, 5.91], [6.368, 3.982, 7.986], [7.666, 4.291, 5.71], [1.415, 8.599, 10.29], [9.73, 7.758, 7.391], [3.786, 4.05, 11.49], [4.166, 2.169, 8.002], [5.427, 0.006, 11.415], [9.373, 4.705, 7.645], [8.091, 9.745, 15.953], [1.019, 2.796, 12.79], [0.985, 4.323, 12.184], [4.89, 8.663, 6.263], [3.421, 10.029, 16.344], [8.6, 8.938, 14.582], [5.814, 5.803, 9.59], [6.195, 7.597, 11.166], [6.601, 9.888, 10.536], [3.679, 10.112, 8.101], [10.27, 10.38, 7.118], [7.391, 0.005, 9.278], [9.988, 9.17, 8.132], [6.169, 7.696, 6.718], [6.127, 0.39, 8.283], [6.813, 7.06, 9.792], [2.27, 6.177, 14.556], [9.416, 6.224, 5.361], [9.2, 7.764, 5.856], [9.787, 3.15, 9.933], [3.241, 5.039, 15.264], [2.233, 3.201, 17.956], [8.407, 6.516, 9.963], [8.338, 3.019, 13.772], [8.571, 9.499, 8.809], [10.389, 3.931, 8.657], [2.789, 7.786, 10.456], [8.093, 1.326, 9.854], [7.196, 3.7, 10.448], [0.159, 7.61, 10.732], [8.649, 2.548, 12.241], [9.216, 4.729, 6.015], [3.746, 9.859, 6.481], [6.428, 7.874, 8.342], [5.076, 3.48, 5.853], [2.205, 9.547, 5.941], [0.645, 10.102, 5.785], [0.906, 2.618, 6.116], [0.977, 9.071, 8.752], [0.717, 1.18, 5.313], [4.602, 3.68, 10.15], [3.995, 2.358, 6.382], [5.842, 6.102, 6.42], [2.51, 2.918, 5.99], [4.596, 0.791, 8.764], [3.794, 2.784, 12.547], [0.59, 2.769, 7.736], [10.373, 3.712, 5.439], [1.428, 9.936, 11.222], [10.183, 8.895, 5.09], [8.75, 7.37, 14.759], [4.399, 0.866, 10.376], [2.232, 4.374, 11.113], [9.137, 4.486, 21.912], [4.002, 0.568, 20.087], [9.406, 5.705, 15.655], [8.828, 8.856, 18.856], [0.388, 0.351, 22.205], [5.637, 8.259, 23.302], [2.133, 3.013, 23.305], [5.637, 9.733, 21.913], [0.64, 1.579, 15.675], [9.054, 2.148, 19.61], [5.636, 1.761, 21.72], [0.234, 0.65, 20.151], [5.515, 0.785, 17.992], [3.885, 1.716, 23.678], [0.386, 1.721, 23.678], [5.581, 3.405, 17.949], [2.133, 1.92, 19.603], [9.136, 3.015, 23.305], [2.138, 9.736, 21.919], [7.186, 4.633, 18.18], [5.633, 3.012, 23.304], [2.209, 5.746, 18.116], [0.387, 6.969, 23.678], [9.14, 8.264, 23.306], [5.663, 2.017, 19.599], [2.137, 1.763, 21.719], [7.535, 9.532, 13.498], [3.886, 0.349, 22.204], [3.884, 5.598, 22.198], [9.332, 7.088, 19.505], [5.64, 7.01, 21.716], [3.887, 5.769, 20.104], [7.382, 1.716, 23.676], [0.172, 9.909, 18.571], [3.876, 3.103, 19.867], [4.03, 9.974, 18.313], [7.387, 6.966, 23.671], [0.386, 5.603, 22.202], [5.452, 7.148, 19.521], [0.382, 4.163, 23.731], [1.475, 5.138, 13.543], [0.439, 3.053, 19.744], [1.062, 6.906, 15.391], [3.885, 4.158, 23.726], [0.484, 4.465, 18.221], [0.387, 5.743, 20.083], [9.142, 1.766, 21.721], [2.137, 8.262, 23.304], [3.597, 8.234, 19.3], [7.66, 5.149, 16.381], [9.691, 6.196, 17.788], [7.276, 3.242, 19.868], [7.385, 4.159, 23.727], [7.415, 6.184, 19.757], [9.139, 9.736, 21.918], [0.398, 4.392, 16.249], [2.989, 7.458, 13.862], [5.636, 4.483, 21.912], [2.138, 6.943, 19.663], [7.408, 0.694, 19.972], [3.888, 6.964, 23.671], [2.135, 7.013, 21.718], [9.147, 7.015, 21.719], [4.344, 9.652, 12.199], [7.385, 5.598, 22.2], [5.84, 8.743, 18.466], [2.133, 4.486, 21.916], [7.386, 0.348, 22.205], [3.889, 9.406, 23.729], [7.385, 9.408, 23.73], [0.389, 9.412, 23.735], [3.841, 4.438, 18.37], [6.735, 3.095, 14.033], [2.534, 0.91, 12.061], [6.876, 0.68, 13.966], [1.577, 8.992, 14.948], [7.362, 10.109, 17.952], [0.653, 8.232, 19.515], [9.047, 3.674, 18.251], [3.606, 2.284, 15.346], [2.683, 0.228, 14.053], [8.543, 1.574, 14.641], [6.141, 1.097, 12.383], [2.093, 0.256, 18.482], [9.802, 0.532, 15.85], [4.228, 7.48, 11.889], [1.617, 3.254, 14.939], [5.383, 0.442, 14.949], [4.784, 3.821, 14.167], [5.386, 5.885, 18.056], [0.417, 9.6, 16.66], [9.213, 4.257, 14.251], [10.064, 9.69, 14.338]]}, "run_times": ["melt and quench of 2 cells with the learned potential PET-MAD, 64 runs (165 atoms): 2,220 to 6,643 s each on 4 vCPUs (AMD EPYC, Intel Xeon).", "r²SCAN relaxation in VASP, 127 runs (165 atoms): 1,233 to 15,288 s each on 16 vCPUs (AMD EPYC, Intel Xeon).", "HSE06 single point in VASP, 4 runs (165 atoms): 1,239 to 1,842 s each on 16 vCPUs (AMD EPYC, Intel Xeon)."]}